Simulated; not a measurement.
{"formula": "Ba2NH", "space_group": "R-3m", "property": "dielectric response", "method": {"name": "r²SCAN perturbation theory, at 0 K", "program": "dft", "known_error": "In our tests against measurements, in r²SCAN, electronic permittivities of main-group and closed-shell compounds were typically 4% too high (65 crystals), and static ones over 40 were from 6 to 130% too high, the largest worst (8, mostly measured at room temperature), but no tested crystal was molecular or hydrogen-bonded."}, "notes": ["In our tests on crystals that have gaps under 1.5 eV and no Pb or Bi, the electronic permittivity was up to 40% off.", "Any group that turns in the real crystal, and would add to the static permittivity, is held here in one orientation.", "The indices and the reflectance, at normal incidence, hold well below the gap and above the vibrations, and the polarisability is by Clausius and Mossotti's relation. A single permittivity is a mean over directions, and the single index and the reflectance follow from the mean electronic permittivity. The principal indices are listed lowest first, and the birefringence is their spread.", "Tensors have x along a and y in the plane of a and b, and a Born tensor is that of the atom at its site's listed position, with a row for each direction of the field.", "The listed frequencies are harmonic, at Γ and transverse, with each degenerate set given once. Stability away from Γ wasn't calculated.", "The remaining notes are on the crystal's structure and ground state.", "A real form can lie above another if it is made at high pressure or temperature. DFT can also misrank two forms, as r²SCAN puts rutile above anatase, and hcp Co above bcc.", "The gap in r²SCAN is typically 20 to 30% too narrow, by our tests."], "structure": {"cell": {"a": 4.008, "c": 20.714}, "sites": [["Ba", "6c", 0, 0, 0.2609], ["N", "3a", 0, 0, 0], ["H", "3b", 0, 0, 0.5]], "relaxed_in": "r²SCAN", "starting_structure": "a measured one from the Crystallography Open Database"}, "values": {"static_permittivity": 75.3, "electronic_permittivity": 5.98, "ionic_permittivity": 69.3, "refractive_index": 2.44, "principal_refractive_indices": [2.349, 2.491, 2.491], "birefringence": 0.142, "reflectance_below_the_gap": 0.176, "electronic_polarisability_Å3_per_formula_unit": 14.3, "static_permittivity_tensor": [[105, 0, 0], [0, 105, 0], [0, 0, 15.1]], "electronic_permittivity_tensor": [[6.21, 0, 0], [0, 6.21, 0], [0, 0, 5.52]], "born_charges_e": [{"site": "Ba", "mean": 2.49, "tensor": [[2.71, 0, 0], [0, 2.71, 0], [0, 0, 2.04]]}, {"site": "N", "mean": -3.58, "tensor": [[-4.12, 0, 0], [0, -4.12, 0], [0, 0, -2.5]]}, {"site": "H", "mean": -1.39, "tensor": [[-1.3, 0, 0], [0, -1.3, 0], [0, 0, -1.58]]}], "infrared_active_frequencies_cm-1": [101, 306, 467, 670], "permittivity_that_each_adds": [64.5, 2.6, 1.64, 0.59], "other_optical_frequencies_cm-1": [61, 145], "highest_polar_longitudinal_frequency_cm-1": 800}, "ground_state": {"method": "r²SCAN", "program": "dft", "energy_above_hull_meV_per_atom": 13, "magnetic_order": "none"}, "notes_on_the_results": {"notes": ["Of the 69.3 that the ions add to the mean permittivity, 64.5 comes from the vibration at 101 cm⁻¹ (kinetic energy 90% N). The polar vibrations' mean frequency, weighted by what each adds and taken over inverse squares, is 105 cm⁻¹.", "The lowest optical vibration's kinetic energy is 100% Ba, and the highest one's 88% H and 12% N.", "The structure's symmetry forbids piezoelectricity.", "The remaining notes are on the crystal's structure and ground state.", "The crystal lies 13 meV per atom above another structure of this formula, one from OQMD in space group P-3m1."]}, "run_times": {"this_property": ["r²SCAN DFPT Γ-point phonons, permittivity and Born charges with their ground state (4 atoms, 196 k-points, further k-points of its own for the field's response): 27 s on 4 vCPUs (AMD EPYC).", "r²SCAN DFPT Γ-point phonons with their ground state (4 atoms, 784 k-points): 12 s on 16 vCPUs (AMD EPYC).", "Together these used 5.0 vCPU-minutes."]}}